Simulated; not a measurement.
{"formula": "Ba(SeH)I", "space_group": "C2/m", "property": "band gap", "method": {"name": "HSE06, without phonons or spin–orbit coupling, but for the values that name the coupling", "program": "dft", "known_error": "In our tests on crystals other than halides to which it gave 4 to 6 eV, HSE06 missed 14 measured band gaps by 0.4 eV on average, nearly always too narrow, and 28 edges of absorption by as much, either way."}, "notes": ["The change that spin–orbit coupling makes to the gap is from HSE06 made self-consistent with it.", "Coordinates of k are in the reciprocal axes of the conventional cell."], "values": {"band_gap_eV": 4.28, "gap_type": "indirect", "valence_top_at": "zone-boundary point k = (0, 0, 0.5)", "conduction_bottom_at": "zone-boundary point k = (0.5, 0.5, −0.5)", "least_direct_gap_eV": 4.42, "least_direct_gap_at": "zone-boundary point k = (1, 0, 0)", "band_gap_with_spin_orbit_eV": 4.21, "least_direct_gap_with_spin_orbit_eV": 4.35}, "structure": {"cell": {"a": 11.954, "b": 5.282, "c": 9.048, "beta": 104.27}, "sites": [["Ba", "4i", 0.1974, 0, 0.2398], ["H", "4i", 0.4885, 0, 0.6161], ["Se", "4i", 0.363, 0, 0.5911], ["I", "4i", 0.1168, 0, 0.8403]], "relaxed_in": "r²SCAN+rVV10", "starting_structure": "a calculated one, made by putting other elements into a structure from the Materials Project or the Crystallography Open Database and relaxing it with the learned potential PET-OMat"}, "ground_state": {"method": "r²SCAN+rVV10", "program": "dft", "energy_above_hull_meV_per_atom": 48, "band_gap_eV": 3.62, "band_gap_with_spin_orbit_eV": 3.57, "magnetic_order": "none"}, "run_times": {"this_property": ["HSE06 single point with band energies, 2 runs (8 atoms): 8 s (15 k-points, bands at 3 k-points) and 26 s (24 k-points, bands at 6 k-points) on 16 vCPUs (Intel Xeon).", "HSE06+SOC single point with band energies (8 atoms, 15 k-points, bands at 3 k-points): 30 s on 16 vCPUs (AMD EPYC).", "Together these used 17 vCPU-minutes."]}}